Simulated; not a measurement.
{"formula": "Cr5Si3B", "space_group": "P6_3/mcm", "property": "magnetic moments under pressure", "method": {"name": "r²SCAN, from cells of slightly less and more volume with the shape and atoms relaxed, at 0 K", "program": "dft", "known_error": "In our tests of r²SCAN on three strongly magnetic metals, the net moment's fall with pressure was within 12% of the measured one in two of them, but three times too small in YFe₂, and in 29 crystals whose d ln m/d ln V was 1 or more, another meta-GGA found no magnetic order in half, and typically differed by a factor of two in the rest."}, "notes": ["r²SCAN can give V, Cr or Mn moments that are too large, or that the real metal lacks, and may then make it far too soft. In one test, on ten metals in which a third or more of the atoms were of those elements and had at least 1 μB, three bulk moduli were 24 to 43% below the measured ones, and the rest within 18%.", "The remaining notes are on the crystal's structure and ground state.", "r²SCAN puts the magnetic metals Cr, Fe and Co too low in energy beside many of their compounds, so one that has been made can seem unstable, most of all where that element is among its competing phases.", "r²SCAN can give a metal moments that are too large, or that the real one lacks, and can choose the wrong order."], "values": {"log_moment_slope_with_log_volume": 4.54, "hydrostatic_bulk_modulus_GPa": 190}, "structure": {"cell": {"a": 6.982, "c": 4.711}, "sites": [["Cr", "4d", "1/3", "2/3", 0], ["Cr", "6g", 0.2469, 0, 0.25], ["Si", "6g", 0.5986, 0, 0.25], ["B", "2b", 0, 0, 0]], "relaxed_in": "r²SCAN", "starting_structure": "a calculated one from the Materials Project"}, "ground_state": {"method": "r²SCAN", "program": "dft", "energy_above_hull_meV_per_atom": 35, "magnetic_order": "ferromagnetic"}, "notes_on_the_results": {"notes": ["With 2% less and more volume (steps of 0.02 in ln V), and the shape and atoms relaxed, in the same magnetic order, the pressure changes by +4.25 and −3.34 GPa, which is a bulk modulus of 190 GPa. Each 1% of volume changes a by 0.33% and c by 0.35%.", "The integral of the spin density's size, which is 0.69 μB per atom, changes by −6.82% when squeezed and by +11.32% when stretched, so d ln m/d ln V is 4.54. The net moment changes by −0.317 and +0.555 μB per formula unit."]}, "run_times": {"this_property": ["r²SCAN relaxation in a fixed cell, 5 runs (18 atoms, 539 k-points, spin-polarised): from 24 s (3 steps) to 33 s (4 steps) on 16 vCPUs (AMD EPYC), summing to 2.5 min."]}}